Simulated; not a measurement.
{"formula": "InPS4", "space_group": "I-4", "property": "band gap under pressure", "method": {"name": "r²SCAN, from cells of slightly less and more volume with the shape and atoms relaxed, at 0 K", "program": "dft", "known_error": "In our tests of r²SCAN on nine mostly stiff crystals without moments, the gap's dE/d ln V was on average 1.0 eV from the measured one and its dE/dP 7 meV per GPa, though a soft crystal's error per GPa can be many times that."}, "notes": ["The remaining notes are on the crystal's structure and ground state.", "The gap in r²SCAN is typically 20 to 30% too narrow, by our tests."], "caution": "Some of these results are doubtful; see the notes after them.", "structure": {"cell": {"a": 5.757, "c": 9.043}, "sites": [["In", "2a", 0, 0, 0], ["P", "2c", 0, 0.5, 0.25], ["S", "8g", 0.1953, 0.2688, 0.3693]], "relaxed_in": "r²SCAN", "starting_structure": "a measured one from the Crystallography Open Database"}, "values": {"gap_slope_with_pressure_meV_per_GPa": -17.1, "gap_slope_with_log_volume_eV": 0.37, "least_direct_gap_slope_with_log_volume_eV": -0.04, "hydrostatic_bulk_modulus_GPa": 21.5}, "ground_state": {"method": "r²SCAN", "program": "dft", "energy_above_hull_meV_per_atom": 0, "band_gap_eV": 2.87, "magnetic_order": "none"}, "notes_on_the_results": {"notes": ["With 2% less and more volume (steps of 0.02 in ln V), and the shape and atoms relaxed, the pressure changes by +0.46 and −0.40 GPa, which is a bulk modulus of 21.5 GPa. Each 1% of volume changes a by 0.48% and c by 0.05%.", "The r²SCAN gap changes by −8 meV when squeezed and by +7 meV when stretched, so dE/d ln V is 0.37 eV and dE/dP is −17.1 meV per GPa.", "The least direct gap changes by +2 meV when squeezed and by 0 meV when stretched, so its dE/d ln V is −0.04 eV and its dE/dP is 2.1 meV per GPa. The two sides differ, so that slope is rough.", "A slope of under 1 eV in the volume is within the method's error, so even its sign is unsure.", "The remaining notes are on the crystal's structure and ground state.", "Learned potentials relaxed some other structures of this formula and put them higher, and DFT didn't calculate them, so one may still be lower."]}, "run_times": {"this_property": ["r²SCAN relaxation in a fixed cell, 5 runs (6 atoms, 245 k-points): from 9 s (2 steps) to 15 s (4 steps) on 4 vCPUs (AMD EPYC), summing to 60 s.", "r²SCAN single point with band energies, 3 runs (6 atoms, 4×4×4 k-mesh, bands at 45 k-points): 6 s each on 4 vCPUs (AMD EPYC), summing to 18 s.", "Together these used 5.2 vCPU-minutes."]}}